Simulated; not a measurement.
{"formula": "CaIrBO5", "space_group": "P-1", "property": "lattice thermal conductivity", "of": {"temperature_K": 300}, "method": {"name": "harmonic phonons by finite displacements in r²SCAN", "program": "Our DFT code for the forces and phonopy 4.13 for the interpolation, with our own scripts for the force constants and sums", "known_error": "In our tests of r²SCAN, 11 of 136 crystals with a measured structure had an imaginary mode, and in 7 crystals whose lowest mode was at 20i to 73i cm⁻¹, VASP's lay within 9 cm⁻¹ of it."}, "notes": ["The electrons are smeared by 0.15 eV, which weakens any anomaly that comes from the Fermi surface.", "The k-points can move a metal's low modes far: in our tests a denser mesh raised one by half in one metal, and made a large imaginary one real in another.", "The spectrum is that of this magnetic state, and weak moments that the real metal lacks could hide an instability.", "Wavevectors q are in the reciprocal axes of the conventional cell.", "The values leave out spin–orbit coupling.", "The remaining notes are on the crystal's structure and ground state.", "Without a U, r²SCAN can turn an insulating oxide or halide with moments into a metal.", "The magnetic orders were compared without spin–orbit coupling, which is strong on Ir, and can change which is lowest.", "r²SCAN can give a metal moments that are too large, or that the real one lacks, and can choose the wrong order."], "caution": "The crystal's structure or ground state is in some doubt; see the notes after the results.", "values": {"conductivity_W_per_m_K": null}, "structure": {"cell": {"a": 5.241, "b": 5.25, "c": 6.937, "alpha": 104.21, "beta": 104.39, "gamma": 106.68}, "sites": [["Ca", "2i", 0.3356, 0.6391, 0.2927], ["Ir", "1a", 0, 0, 0], ["Ir", "1b", 0, 0, 0.5], ["B", "2i", 0.313, 0.6998, 0.7497], ["O", "2i", 0.0706, 0.9002, 0.2463], ["O", "2i", 0.1233, 0.6898, 0.8713], ["O", "2i", 0.2376, 0.415, 0.5771], ["O", "2i", 0.3309, 0.9083, 0.6396], ["O", "2i", 0.3972, 0.252, 0.105]], "relaxed_in": "r²SCAN", "starting_structure": "a calculated one from the Alexandria database"}, "ground_state": {"method": "r²SCAN", "program": "our DFT code", "energy_above_hull_meV_per_atom": 79, "magnetic_order": "antiferromagnetic"}, "notes_on_the_results": {"notes": ["No conductivity was calculated, since the Boltzmann equation needs every phonon to be real.", "There are imaginary modes at 1 of the 8 wavevectors that were calculated. The lowest calculated mode is 42i cm⁻¹ at q = (0, 1/2, 1/2). It has 40% of its kinetic energy on Ca, 33% on O and 25% on Ir. So in r²SCAN the crystal would distort at 0 K, but that functional can invent such a mode in a magnetic metal. In our test it gave a stable ferromagnet (hcp Co) a mode of about 250i cm⁻¹ in two codes, where PBEsol has a real one at 266 cm⁻¹.", "The remaining notes are on the crystal's structure and ground state.", "The crystal's relaxation began in space group C2/c with 16 atoms in the primitive cell, and didn't keep that symmetry.", "Against the structure on which the magnetic orders were first compared, the lowest one's relaxation shifts atoms by up to 0.34 Å.", "Spin–orbit coupling takes the ground state's density of states at the Fermi level from 0.19 to 0.24 per eV per atom.", "By the formula's charges, its Ir has four 5d electrons, and in an octahedron spin–orbit coupling usually leaves such an ion with no moment (J = 0). So the real crystal may well have no moments on Ir, and no order of them. In our tests K₂OsBr₆ and Ba₂YIrO₆ kept their moments even with the coupling, though both are really non-magnetic (Warzanowski et al., doi:10.1103/PhysRevB.108.125120, 2023; and Hammerath et al., arXiv:1707.06027, 2017)."]}, "run_times": {"this_property": ["Our DFT code, r²SCAN single point, 257 runs (spin-polarised): from 52 s (32 atoms, 144 k-points) to 6.0 min (64 atoms, 144 k-points) on 16 vCPUs (AMD EPYC), summing to 9.7 h.", "phonopy, phonon spectrum and thermal properties from given force constants (16 atoms): 3 s on 4 vCPUs (AMD EPYC).", "phonopy, phonon density of states from given force constants (16 atoms): 2 s on 4 vCPUs (AMD EPYC).", "Together these used 156 vCPU-hours."]}}